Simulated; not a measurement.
{"formula": "Na2ZrOsO6", "space_group": "Fm-3m", "property": "magnetic ground state among collinear orders", "method": {"name": "r²SCAN", "program": "dft", "known_error": "On oxides and halides that come out as metals without a U in our tests, it told rightly whether a magnet has a net moment or is an antiferromagnet in 25 of 44, and gave moments to 32 of 38 that have no magnetic order. Its competing phases and elements may have used any of our builds. Put on one zero, their energies agreed within 0.13 meV per atom in nine of ten, but about one magnetic run in fifty ended in another state."}, "notes": ["The moments are spins alone, and a site's is that within a sphere whose radius is about 0.4 of its atom's shortest bond. That holds only a third to three quarters of a 4d or 5d ion's spin.", "The values with spin–orbit coupling rest on a further run, with no atom moved and the spins started along c. All the others leave it out.", "Without a U, r²SCAN can turn an insulating oxide or halide with moments into a metal.", "The magnetic orders were compared without spin–orbit coupling, which is strong on Os, and can change which is lowest.", "r²SCAN can give a metal moments that are too large, or that the real one lacks, and can choose the wrong order."], "caution": "Some of these results are doubtful; see the notes after them.", "values": {"magnetic_order": "antiferromagnetic", "kind_of_order_is_decided_in_this_method": true, "net_moment_μB_per_formula_unit": 0.0, "site_moments_μB": {"Os": [0.72, -0.72], "O": [0.05, -0.05]}, "with_spin_orbit": {"sizes_of_spin_moments_μB": {"Os": 0.66}}, "without_it_on_the_same_k_points": {"sizes_of_spin_moments_μB": {"Os": 0.72}}, "list_of_orders": [{"order": "the ground state's order (spins opposed in half of the Os–Os pairs at 5.60 Å)", "energy_meV_per_magnetic_atom": -71}, {"order": "spins opposed in 2/3 of the Os–Os pairs at 5.60 Å", "energy_meV_per_magnetic_atom": -25}, {"order": "parallel spins", "energy_meV_per_magnetic_atom": -16.3}, {"order": "parallel spins (0.4 μB on Os)", "energy_meV_per_magnetic_atom": 0}]}, "structure": {"cell": {"a": 7.919}, "sites": [["Na", "8c", 0.25, 0.25, 0.25], ["Zr", "4a", 0, 0, 0], ["Os", "4b", 0.5, 0.5, 0.5], ["O", "24e", 0.2607, 0, 0]], "relaxed_in": "r²SCAN", "starting_structure": "a calculated one from the Open Quantum Materials Database"}, "ground_state": {"method": "r²SCAN", "program": "dft", "energy_above_hull_meV_per_atom": 36}, "notes_on_the_results": {"notes": ["By their coarse meshes of k-points, the list's energies can be several meV off.", "Spins are opposed in half of the Os–Os pairs at 5.60 Å and in all at 7.92 Å. The spins form alternating (111) layers, 4.6 Å apart.", "This is the lowest state found from 14 collinear starts. The list's distances and energies, per Os, are from rougher runs with fewer k-points, on the structure relaxed from parallel spins. With the two compared states relaxed and with the full k-points, this state lies 62 meV per Os below parallel spins. The list leaves out the state without moments, which lies at +15.3."]}}